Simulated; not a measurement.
{"formula": "Ba2Pd4AuBi3", "space_group": "P-4m2", "property": "relaxed structure and formation energy", "method": {"name": "r²SCAN+rVV10", "program": "dft"}, "notes": ["A learned potential took the relaxation's first steps, and DFT finished it. No distortion of lower symmetry was looked for, except any that an order of spins or orbitals brings, so the crystal may be unstable against one.", "The values with spin–orbit coupling rest on a further run, with no atom moved. All the others leave it out. In our tests on four compounds of Pb, formation energies lay 0.12 eV per atom below measured enthalpies on average without the coupling, and 0.03 below with it.", "The hull is built from a list of measured and predicted phases of these elements, in the same method. Most of those were relaxed by a learned potential and then loosely by DFT, which in a few left the potential's cell as it was.", "In our tests the cohesive energies of 22 transition metals missed by 0.4 eV per atom on average, and a compound carries its elements' errors in proportion.", "Without spin–orbit coupling, which lowers free atoms of Tl, Pb, Bi and Po, the cohesive energy is too high.", "The states at the Fermi level are averaged over about 0.1 eV.", "A label such as Pd1 counts that element's sites, in the structure's order.", "The formation energy is relative to bcc Ba, fcc Pd (ferromagnetic in r²SCAN+rVV10, unlike the real metal; the moments lower that metal by about 10 meV per Pd atom), fcc Au and rhombohedral Bi.", "Our list of phases has no other structure of this formula, so none was compared."], "values": {"formation_energy_eV_per_atom": -0.645, "energy_above_hull_meV_per_atom": 28, "cohesive_energy_eV_per_atom": 4.01, "band_gap_eV": 0.0, "states_at_fermi_level_per_eV_per_atom": 0.48, "unenhanced_sommerfeld_coefficient_mJ_per_K2_per_mol_of_atoms": 1.12, "density_g_per_cm3": 10.12, "volume_Å3_per_atom": 25.0, "magnetic_order": "none", "formation_energy_with_spin_orbit_eV_per_atom": -0.614, "band_gap_with_spin_orbit_eV": 0.0, "states_at_fermi_level_with_spin_orbit_per_eV_per_atom": 0.47, "dimensions_of_bonding": 3, "is_polar": false, "nearest_neighbours_Å": {"Pd–Bi": 2.73, "Pd–Au": 2.74, "Ba–Au": 3.57}, "neighbours": {"Ba": "2 Au at 3.57 Å, 6 Bi (2 at 3.57 and 4 at 3.69 Å) and 9 Pd (4 at 3.64, 4 at 3.68 and 1 at 3.91 Å) [1 more Bi at 4.05 Å]", "Pd1 and Pd2": "4 Bi at 2.76 Å, 4 Pd at 3.42 Å and 4 Ba at 3.64 Å", "Pd3": "3 Bi (1 at 2.73 and 2 at 2.74 Å), 2 Au at 2.74 Å and 5 Ba (4 at 3.68 and 1 at 3.91 Å)", "Au": "4 Pd at 2.74 Å, 4 Bi at 3.42 Å and 4 Ba at 3.57 Å", "Bi1": "4 Pd at 2.74 Å, 4 Au at 3.42 Å and 4 Ba at 3.57 Å", "Bi2": "5 Pd (1 at 2.73 and 4 at 2.76 Å) and 4 Ba at 3.69 Å [1 more Ba at 4.05 Å]"}, "lowest_mixture_of_other_formulas": [{"formula": "BaPd2Bi2", "space_group": "P2_1/m", "share_of_atoms": 0.731, "formation_energy_eV_per_atom": -0.706, "structure_is_from": "the Materials Project"}, {"formula": "Ba2Pd5Au5", "space_group": "Pmmm", "share_of_atoms": 0.185, "formation_energy_eV_per_atom": -0.534, "structure_is_from": "OQMD"}, {"formula": "BaPd2Au", "space_group": "R-3m", "share_of_atoms": 0.061, "formation_energy_eV_per_atom": -0.619, "structure_is_by_analogy": true}, {"formula": "BaAuBi", "space_group": "P6_3/mmc", "share_of_atoms": 0.023, "formation_energy_eV_per_atom": -0.918}], "energy_above_that_mixture_meV_per_atom": 28}, "structure": {"cell": {"a": 4.838, "c": 10.685}, "sites": [["Ba", "2g", 0, 0.5, 0.254], ["Pd", "1a", 0, 0, 0], ["Pd", "1b", 0.5, 0.5, 0], ["Pd", "2g", 0, 0.5, 0.6202], ["Au", "1c", 0.5, 0.5, 0.5], ["Bi", "1d", 0, 0, 0.5], ["Bi", "2g", 0, 0.5, 0.8754]], "relaxed_in": "r²SCAN+rVV10", "before_relaxation": {"source": "a calculated one from the Alexandria database", "space_group": "P-4m2", "cell": {"a": 4.901, "c": 10.884}, "sites": [["Ba", "2g", 0, 0.5, 0.2547], ["Pd", "1a", 0, 0, 0], ["Pd", "1b", 0.5, 0.5, 0], ["Pd", "2g", 0, 0.5, 0.6225], ["Au", "1c", 0.5, 0.5, 0.5], ["Bi", "1d", 0, 0, 0.5], ["Bi", "2g", 0, 0.5, 0.8766]]}}, "notes_on_the_results": {"notes": ["No lower state came from starting with parallel or opposed spins."], "on_the_method": {"known_error": "On compounds with a large volume per atom in our tests, it missed measured formation enthalpies by 0.06 eV per atom and volumes by 1.7% on average. Its competing phases and elements may have used any of our builds. Put on one zero, their energies agreed within 0.13 meV per atom in nine of ten, but about one magnetic run in fifty ended in another state."}}, "run_times": {"relaxation_and_ground_state": ["The learned potential PET-MAD, first guess at the structure, which DFT may not use (10 atoms): 12 s on 4 vCPUs (AMD EPYC).", "r²SCAN+rVV10 single point, 8 runs (10 atoms): from 16 s (150 k-points, light settings) to 39 s (384 k-points) on 4 vCPUs (AMD EPYC), summing to 3.3 min.", "r²SCAN+rVV10 single point, 2 runs (20 atoms, spin-polarised, light settings): 20 s (64 k-points) and 22 s (75 k-points) on 16 vCPUs (AMD EPYC).", "r²SCAN+rVV10 relaxation (10 atoms, 144 k-points, 5 steps): 14 s on 16 vCPUs (AMD EPYC).", "r²SCAN+rVV10 single point with band energies (10 atoms, 192 k-points, bands at 101 k-points): 18 s on 16 vCPUs (AMD EPYC).", "r²SCAN+rVV10 single point with density of states (10 atoms, 72 k-points, 576-point k-mesh for the density of states): 14 s on 16 vCPUs (AMD EPYC).", "r²SCAN+rVV10+SOC single point with density of states (10 atoms, 72 k-points, 576-point k-mesh for the density of states): 39 s on 16 vCPUs (AMD EPYC).", "Together these used 48 vCPU-minutes."]}}